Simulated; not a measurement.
{"formula": "HfNiSi", "space_group": "F-43m", "property": "lattice thermal conductivity", "of": {"temperature_K": 600}, "method": {"name": "the phonons' Boltzmann equation with three-phonon, four-phonon and isotope scattering, and wave-like tunnelling between branches, on forces from r²SCAN", "program": "The DFT code, phono3py 4.13 and FourPhonon 1.3, with our own scripts for the force constants", "known_error": "In our test of r²SCAN near 300 K on 44 crystals that are bonded in three dimensions, it lay typically 13% above single crystals' measured values and 50% above polycrystals', and one in ten was off by a factor of 2."}, "notes": ["The conductivity is a mean over directions, for the perfect lattice as it is at 0 K, whether or not that survives to this temperature.", "The force constants were fitted to the forces in 78 randomly displaced supercells, with Born charges found by perturbation theory with r²SCAN.", "The strongest bonds set the cubic forces' share, which says little of a loosely held atom.", "The carriers' medians are weighted by the heat that each mode carries, and that of the free path needn't be the product of the other two. These medians follow whichever modes still carry the heat, so more scattering can raise them.", "Branches are counted from the lowest at each wavevector.", "The phonons' mesh has 4,913 wavevectors, and a listed mode's share of the heat is that of all its equivalent wavevectors together. The modes nearest Γ also stand for the longer waves that the mesh misses, so their shares, and those of the lowest frequencies, depend on the mesh.", "The grains' walls are taken to scatter every phonon.", "The crystal is taken as perfectly ordered, and any mixing of its elements on one kind of site, as in a solid solution, would usually lower the conductivity, and greatly if their masses differ widely.", "Wavevectors q are in the reciprocal axes of the conventional cell.", "The values leave out spin–orbit coupling.", "The remaining notes are on the crystal's structure and ground state.", "In an intermetallic compound, boride, carbide or silicide of a transition metal, the gap in r²SCAN can be too wide as well as too narrow."], "caution": "The crystal's structure or ground state is in some doubt; see the notes after the results.", "values": {"conductivity_W_per_m_K": 14, "isotopically_pure_conductivity_W_per_m_K": 14, "conductivity_in_100_nm_grains_W_per_m_K": 5.6, "frequency_below_which_heat_is_carried_in_100_nm_grains_cm-1": {"50%": 80, "90%": 133}, "percent_of_heat_by_the_lowest_three_branches_in_100_nm_grains": 98, "lattice_thermal_diffusivity_mm2_per_s": 5.4, "isochoric_heat_capacity_MJ_per_m3_K": 2.54, "heat_carriers": {"median_free_path_nm": 200, "median_speed_km_per_s": 3.1, "median_lifetime_ps": 61, "percent_of_heat_capacity_that_carries_half_the_heat": 0.49}, "frequency_below_which_heat_is_carried_cm-1": {"50%": 48, "90%": 109}, "percent_of_heat_by_frequency_cm-1": {"0 to 40": 40, "40 to 60": 20, "60 to 80": 16, "80 to 100": 8, "100 to 120": 9, "120 to 140": 3, "over 140": 3}, "percent_of_heat_by_branch": {"1": 25, "2": 32, "3": 42, "4": 0, "5": 0, "6": 0, "7 to 9": 1}, "modes_that_carry_the_most_heat": [{"branch": 3, "at": "q = (1/17, 1/17, 1/17)", "equivalent_wavevectors": 8, "frequency_cm-1": 34, "speed_km_per_s": 5.6, "lifetime_ps": 260, "percent_of_heat": 15.1}, {"branch": 3, "at": "q = (2/17, 0, 0)", "equivalent_wavevectors": 6, "frequency_cm-1": 38, "speed_km_per_s": 5.4, "lifetime_ps": 110, "percent_of_heat": 4.4}, {"branch": 3, "at": "q = (3/17, 1/17, 1/17)", "equivalent_wavevectors": 24, "frequency_cm-1": 62, "speed_km_per_s": 5.1, "lifetime_ps": 40, "percent_of_heat": 4.2}, {"branch": 2, "at": "q = (2/17, 2/17, 0)", "equivalent_wavevectors": 12, "frequency_cm-1": 31, "speed_km_per_s": 3.2, "lifetime_ps": 160, "percent_of_heat": 3.5}, {"branch": 3, "at": "q = (2/17, 2/17, 0)", "equivalent_wavevectors": 12, "frequency_cm-1": 53, "speed_km_per_s": 5.2, "lifetime_ps": 57, "percent_of_heat": 3.5}, {"branch": 2, "at": "q = (4/17, 2/17, 0)", "equivalent_wavevectors": 24, "frequency_cm-1": 48, "speed_km_per_s": 3.0, "lifetime_ps": 110, "percent_of_heat": 3.5}, {"branch": 1, "at": "q = (3/17, 1/17, 1/17)", "equivalent_wavevectors": 24, "frequency_cm-1": 36, "speed_km_per_s": 3.0, "lifetime_ps": 91, "percent_of_heat": 3.4}, {"branch": 2, "at": "q = (3/17, 1/17, 1/17)", "equivalent_wavevectors": 24, "frequency_cm-1": 36, "speed_km_per_s": 3.1, "lifetime_ps": 84, "percent_of_heat": 3.2}], "heat_capacity_weighted_anharmonic_linewidth_percent_of_frequency": 1.1, "cubic_forces_at_classical_thermal_displacements_percent_of_harmonic": 16, "four_phonon_percent_of_heat_carrying_phonons_scattering": 7, "tunnelling_percent_of_conductivity": 0}, "structure": {"cell": {"a": 5.753}, "sites": [["Hf", "4a", 0, 0, 0], ["Ni", "4c", 0.25, 0.25, 0.25], ["Si", "4b", 0.5, 0.5, 0.5]], "relaxed_in": "r²SCAN", "starting_structure": "a guess, made by putting other elements into another crystal's structure, and relaxing or resizing it with learned potentials"}, "ground_state": {"method": "r²SCAN", "program": "dft", "energy_above_hull_meV_per_atom": 64, "magnetic_order": "none"}, "notes_on_the_results": {"notes": ["The conductivity would be 8% higher without four-phonon scattering, and 2% lower in the relaxation-time approximation.", "Our own correction for the longest sound waves, which phono3py's mesh samples poorly, gives 14% of the conductivity.", "By the fitted force constants, the lowest optical mode at Γ is 244 cm⁻¹, with 65% of its kinetic energy on Ni and 30% on Hf; and the lowest mode of the waves that double the cell, at L, is 108 cm⁻¹, moving the atoms mostly across the wavevector, with 80% of its kinetic energy on Hf and 19% on Ni. A mode can be low because its atoms are heavy, so these shares needn't show which atom is held most loosely.", "A separate calculation of its harmonic spectrum, by frozen waves, found no imaginary mode at its own wavevectors.", "The remaining notes are on the crystal's structure and ground state.", "The crystal lies 64 meV per atom above another structure of this formula, one from the Materials Project in space group Pnma."]}, "run_times": {"this_property": ["Drawing of randomly displaced supercells: 1 s on 4 vCPUs (AMD EPYC).", "r²SCAN single point, 78 runs: from 28 s (18 atoms, 18 k-points) to 79 s (30 atoms, 18 k-points) on 4 vCPUs (Intel Xeon), summing to 60 min.", "r²SCAN single point, 4 runs (30 atoms): from 33 s (36 k-points) to 47 s (48 k-points) on 16 vCPUs (Intel Xeon), summing to 2.6 min.", "r²SCAN DFPT permittivity and Born charges with their ground state (3 atoms, 8×8×8 k-mesh, further k-points of its own for the field's response): 15 s on 4 vCPUs (Intel Xeon).", "phono3py and FourPhonon, phonon Boltzmann transport with three-phonon scattering and randomly sampled four-phonon processes, after a fit of force constants to given forces (3 atoms, 4,913 three-phonon q-points): 90 s on 16 vCPUs (AMD EPYC).", "Together these used 5.1 vCPU-hours."]}}